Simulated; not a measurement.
{"formula": "Ba2NiNpS5", "space_group": "Cmc2_1", "property": "Bader charges", "method": {"name": "r²SCAN+rVV10, with Bader's analysis of the density", "program": "our DFT code", "known_error": "In our tests on over 100 crystals, our DFT code's and VASP's mean charges of an element differed by 0.01 e in the median, and by about 0.3 e at most, in perchlorates, where our DFT code's match a calculation with all the electrons."}, "notes": ["Sites are numbered by element in the order of the structure's list, and are given only where an element's atoms differ by 0.05 e or more.", "A Bader charge is not an oxidation state: in a salt it's usually smaller, and in an alloy it also counts how the atoms share the space.", "Our own script averages the atoms' charges, and gives any maximum of the density on a bond between two like atoms of a non-metal or metalloid to those atoms.", "The values leave out spin–orbit coupling.", "The remaining notes are on the crystal's structure and ground state.", "A partly filled 5f shell has several states in r²SCAN, and a calculation can end in one that is up to 0.1 eV per atom above the lowest, with another gap and another ranking of the magnetic orders.", "The ground state's moments on neptunium are the spins alone, without the orbital moments that spin–orbit coupling brings. The real moments on neptunium, and their order, may be quite different, or they may vanish.", "r²SCAN puts the filled 5f levels of neptunium too high and the empty ones too low, so the real gap may be much wider than r²SCAN's.", "r²SCAN+rVV10 can choose the wrong magnetic order, or give one to a crystal that really has none."], "caution": "The crystal's structure or ground state is in some doubt; see the notes after the results.", "values": {"mean_charges_e": {"Ba": 1.48, "Ni": 0.74, "Np": 2.01, "S": -1.14}, "charges_of_unlike_sites_e": {"S1": -0.99, "S2": -1.13, "S3": -1.21, "S4": -1.23, "S5": -1.14}, "mean_basin_volumes_Å3": {"Ba": 25.8, "Ni": 12.8, "Np": 19.3, "S": 29.3}}, "structure": {"cell": {"a": 4.16, "b": 17.379, "c": 12.726}, "sites": [["Ba", "4a", 0, 0.1222, 0], ["Ba", "4a", 0, 0.1155, 0.3584], ["Ni", "4a", 0, 0.4436, 0.0978], ["Np", "4a", 0, 0.1933, 0.6884], ["S", "4a", 0, 0.039, 0.6705], ["S", "4a", 0, 0.3148, 0.0457], ["S", "4a", 0, 0.3025, 0.3279], ["S", "4a", 0, 0.3433, 0.6798], ["S", "4a", 0, 0.5004, 0.9394]], "relaxed_in": "r²SCAN+rVV10", "starting_structure": "a calculated one from the Alexandria database"}, "ground_state": {"method": "r²SCAN+rVV10", "program": "our DFT code", "energy_above_hull_meV_per_atom": 27, "magnetic_order": "antiferromagnetic"}, "notes_on_the_results": {"notes": ["The remaining notes are on the crystal's structure and ground state.", "The ground state's band edges weren't searched for again with spin–orbit coupling, so its gap with that may be too wide."]}, "run_times": {"this_property": ["Our DFT code, r²SCAN+rVV10 single point with Bader charges (36 atoms, 72 k-points, spin-polarised): 32 min on 32 vCPUs (Intel Xeon)."]}}